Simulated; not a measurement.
{"formula": "Mg2CdZnS4", "space_group": "I-42m", "property": "point defect", "of": {"defect": "In on Cd's site"}, "method": {"name": "DD-RSH-CAM supercell at one k-point, with the atoms held where r²SCAN left them after a search in PBEsol, and corrected for its size", "program": "VASP 6.6.1, with our DFT code for the band gap and the permittivities, and pydefect 0.10.1 for the correction", "known_error": "Seventeen donors' levels were 0.19 eV from measured ones on average, but the six deeper than 0.1 eV were 0.4 off and the worst 1.7."}, "notes": ["Charges from +1 to −1 were calculated, in a supercell of 48 atoms whose images lie 10.6 Å apart. There, at one mean-value k-point, away from Γ, VASP relaxed ten defect structures with PBEsol, and then, with r²SCAN, the best at each charge that the defect held. A relaxation stops, often at its first step in the second functional, once it is predicted to gain under 4 meV more in the first or 8 meV in the second, and that gain is counted. One that runs out of steps may have up to 50 meV left. The size correction (after Kumagai and Oba) uses a static permittivity of 7.4 to 7.5 by axis.", "VASP then ran DD-RSH-CAM on four of the defect's structures and on the perfect cell, with the atoms held. Those are the states that were stable in r²SCAN or might become so, and the hybrid hasn't tested any other charge. The valence-band top is the perfect cell's highest level, moved by r²SCAN's step from its k-point to the true top, and the gap of 4.3 eV is DD-RSH-CAM's by our DFT code. DD-RSH-CAM's share of exact exchange falls from 100% at short range to 22% at long range, which is the inverse of the crystal's electronic permittivity, and is half way between at 0.4 Å.", "Only the nearest neighbours are listed, so longer bonds may be left out.", "The remaining notes are on the crystal's structure and ground state.", "The gap in r²SCAN is typically 20 to 30% too narrow, by our tests."], "caution": "Some of these results are doubtful; see the notes after them.", "structure": {"cell": {"a": 5.669, "c": 11.184}, "sites": [["Mg", "4d", 0, 0.5, 0.25], ["Cd", "2a", 0, 0, 0], ["Zn", "2b", 0, 0, 0.5], ["S", "8i", 0.2348, 0.2348, 0.3748]], "relaxed_in": "r²SCAN", "starting_structure": "a calculated one from the Alexandria database"}, "values": {"host_band_gap_eV": 4.31, "stable_charges": null, "transition_levels": [{"charges": "+1/0", "above_valence_band_eV": null, "below_conduction_band_eV": null}, {"charges": "0/-1", "above_valence_band_eV": null, "below_conduction_band_eV": null}]}, "ground_state": {"method": "r²SCAN", "program": "our DFT code", "energy_above_hull_meV_per_atom": 22, "magnetic_order": "none"}, "notes_on_the_results": {"notes": ["As the Fermi level rises through the gap, the defect's charge seems to go from +1 to 0, then −1. (+1/0) isn't settled: at a charge of 0, the study in r²SCAN, with self-interaction taken out, traps its electron, and the hybrid binds it less than that study does, and by under 0.6 eV if at all, on a structure from that study. Whatever that state's energy, the charges +1 and −1 cross 3.91 eV above the valence-band top and 0.39 eV below the conduction-band bottom, so the donor level is at least that deep. (0/−1) isn't settled: at a charge of 0, the study in r²SCAN, with self-interaction taken out, traps its electron, and the hybrid binds it less than that study does, and by under 0.6 eV if at all, on a structure from that study. The charge of −1 may not be stable at all, since the state at a charge of 0 may lie lower.", "Counting from the valence-band top, the study from r²SCAN's energies, in HSE06's gap of 3.5 eV, has (+1/0) at 2.65 eV. That puts (+1/0) 0.81 eV below HSE06's conduction-band bottom. That study's energy at a charge of 0 isn't plain r²SCAN's, whose self-interaction tends to spread a carrier. The trapped electron's energy is taken from its orbital, as calculated in the same structure without that carrier. Not all of that study's levels are settled.", "At a charge of +1, it has 4 S at 2.49 Å, where Cd had 4 S at 2.55 Å. At a charge of −1, it has 4 S at 2.82 to 2.91 Å, where Cd had 4 S at 2.55 Å, and lies 0.6 Å off the site.", "With self-interaction taken out, the study in r²SCAN traps an electron 0.81 eV from the conduction-band bottom, at a charge of 0. Methods can differ by half an eV or more on such a carrier, even on one structure.", "These further numbers aren't settled. A state at a charge of 0 isn't counted, since a carrier is bound less than in r²SCAN with its self-interaction taken out. If it is counted, then by DD-RSH-CAM's own states, at +1, 0 and −1, (+1/0) lies 0.48 eV below the conduction-band bottom, and (0/−1) lies 0.31 eV below the conduction-band bottom.", "No starting structure put a second electron into the first one's distortion, so a state with two may lie lower than any here, which would deepen its level or add one."]}, "run_times": {"this_property": ["Our DFT code, r²SCAN DFPT permittivity and Born charges with their ground state (8 atoms, 75 k-points, further k-points of its own for the field's response): 24 s on 4 vCPUs (AMD EPYC).", "Our DFT code, RPA@r²SCAN dielectric matrix at one q-point with its ground state (8 atoms, 4 k-points, 750 empty bands, 150 eV screening cutoff): 9 s on 16 vCPUs (AMD EPYC).", "Our DFT code, DD-RSH-CAM single point (8 atoms, 75 k-points): 41 s on 16 vCPUs (Intel Xeon Platinum 8259CL).", "Our DFT code, r²SCAN single point (8 atoms, 75 k-points): 8 s on 4 vCPUs (AMD EPYC).", "Our DFT code, HSE06 single point (8 atoms, 75 k-points): 28 s on 16 vCPUs (AMD EPYC).", "Our DFT code, r²SCAN single point with band energies (8 atoms, 5×5×5 k-mesh, bands at 4 k-points): 10 s on 4 vCPUs (AMD EPYC).", "Our DFT code, r²SCAN DFPT Γ-point phonons, permittivity and Born charges with their ground state (8 atoms, 75 k-points, further k-points of its own for the field's response): 15 s on 16 vCPUs (AMD EPYC).", "pydefect, finite-size charge corrections, 17 runs: 2 to 3 s each on 4 vCPUs, summing to 38 s.", "Its runs, timed or not, include those on the perfect crystal, and the semilocal search for the defect's structures."]}}